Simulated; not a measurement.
{"material": "amorphous SiO₂/largely crystalline HfO₂ with an oxide layer of 75% V and 25% Mg", "family": "dipole layers between amorphous silica and largely crystalline hafnia", "design": {"dopant": "Mg", "codopant": "V", "share": 75}, "added_cations_1e14_per_cm2": {"Mg": 1.81, "V": 5.44}, "method": "Learned potentials made this structure. NEP89 quenched the two films, and PET-MAD relaxed them, and then, with every mass set to 25 u, melted the middle of the stack at 5000 K, held it at 3200 K for 4.5 ps, cooled it to 1400 K in 9 ps and then to 100 K, and relaxed it. r²SCAN at 500 eV (PAW, Γ point, dipole correction) then relaxed it for up to 12 steps, towards 0.12 eV/Å. Atoms tagged 0 stayed where the potentials put them, and those tagged 2 moved as one body. The undoped stacks' and crystalline oxides' values were calculated beforehand in the DFT code, with the same PAW files. A threshold shift is the vacuum step of a blank, which is the same stack with a layer of HfO₂, less this stack's.", "check_against_measurements": "This method missed its check: for six elements, differences between mean shifts were 0.32 V off, where 0.25 was allowed and predicting no change gives 0.44. That supports a large change's direction, and not its size. The other quantities are unchecked. No measured shift was compared for V.", "limits": "There is no silicon channel, gate metal or fixed charge, and the layer was put at the interface by hand. The potentials have no explicit long-range electrostatics. PET-MAD's energies favour large dipoles more than r²SCAN's do, so it probably exaggerates differences between layers. The slab's free faces can set its gap. The melt's height is fixed by an assumed volume for each oxide, which the added thickness mostly repeats.", "note": "This is one small glass. Its step scatters from glass to glass by 0.6 to 1.2 V, depending on the layer, so only the mean of many is a prediction. A state's shares are as the DFT code divides it among the atoms, and another division would give other shares.", "zero_of_the_shifts": "The blank only adds HfO₂ to HfO₂, which should shift nothing, yet its vacuum step lies 0.26 ± 0.05 V from that of the stack with no layer, for an unknown cause. So the zero of these shifts is unsure by about that much, and those from the blank were mostly more negative than the measured ones. This layer's mean shift is negative from the blank and positive from the stack with no layer, so the calculation doesn't show which way it moves a threshold.", "threshold_shift_of_all_cells_V": {"mean": -0.154, "standard_error": 0.07, "cells": 122, "mean_from_the_stack_with_no_layer": 0.121}, "r2SCAN": {"vacuum_step_hafnia_less_silica_eV": -0.148, "slab_gap_eV": 2.16, "highest_filled_state_shares": {"Si": 0.0, "O": 0.95, "Hf": 0.05, "Mg": 0.0, "V": 0.0}, "lowest_empty_state_shares": {"Si": 0.0, "O": 0.26, "Hf": 0.02, "Mg": 0.0, "V": 0.71}, "threshold_shift_V": -1.63, "largest_force_left_eV_per_angstrom": 0.3, "dopants": {"Mg": {"effective_coordination_number": 3.64, "oxygen_bond_angstrom": 2.043, "share_of_its_oxygens_on_Si": 0.12, "share_of_its_oxygens_on_Hf": 0.38}, "V": {"effective_coordination_number": 3.84, "oxygen_bond_angstrom": 1.718, "share_of_its_oxygens_on_Si": 0.0, "share_of_its_oxygens_on_Hf": 0.55}}, "Si_O_Si_bridges": 48, "oxygens_on_one_Si": 0, "O_O_bonds": 0}, "structure_from_the_learned_potentials": {"cell_angstrom": [10.5, 10.5, 30.0], "elements": "Si O O Si O O O O O O O O O O Si O O O O Si O Si O Si O O O Si O O Si O Si Si O O O O O Si O O Si Si Si Si Si O O O O O O Si Si O O O Si Si Si Si O O O O O O Si Si O O O O O Hf O O Hf Hf O O O Hf Hf O Hf O Hf O O Hf O O O O O O O O O O Hf Hf O Hf O Hf Hf Hf O O Hf O O O O O O O O Hf O O O O O O Hf O O Hf O Hf Hf O Hf O Hf Hf Hf O O O Mg O O V O O O O O V O O O O O O V O V O V O Mg V O", "tags": "0110000011001011011111110101001001100110111010111110011011000011000001101222211212122212221112222212212111211111211122111211212112221111222121221111111111111111111111111", "positions_angstrom": [[5.218, 5.362, 8.191], [1.185, 6.124, 11.951], [8.029, 3.903, 9.461], [4.324, 3.213, 6.302], [1.137, 1.319, 6.118], [6.629, 0.207, 6.32], [0.399, 10.289, 8.272], [4.559, 6.758, 7.632], [2.371, 4.564, 10.077], [2.681, 1.002, 12.821], [2.836, 3.386, 5.66], [2.194, 7.564, 6.848], [0.867, 8.06, 10.069], [7.838, 1.337, 8.438], [1.53, 3.272, 9.522], [9.539, 6.065, 10.27], [4.456, 1.588, 6.431], [9.114, 9.263, 10.071], [5.915, 6.898, 12.038], [9.206, 1.597, 12.227], [5.383, 5.444, 9.808], [4.472, 9.775, 9.59], [3.872, 0.274, 10.692], [6.365, 2.596, 12.085], [0.028, 6.51, 5.7], [9.319, 0.004, 12.475], [10.154, 7.907, 7.853], [0.131, 6.979, 11.041], [5.563, 3.87, 5.426], [4.366, 4.037, 7.725], [1.687, 2.162, 12.215], [4.326, 9.26, 6.479], [7.028, 4.199, 6.128], [9.369, 4.784, 9.27], [2.152, 7.343, 15.201], [3.38, 8.829, 8.844], [7.637, 2.713, 6.336], [5.533, 8.782, 10.295], [5.198, 1.636, 12.682], [1.472, 2.885, 6.397], [3.772, 5.67, 11.945], [7.364, 8.972, 12.137], [5.851, 8.507, 11.858], [0.607, 7.782, 6.53], [2.369, 4.988, 11.651], [0.201, 0.11, 6.651], [8.884, 9.183, 11.702], [5.973, 4.184, 12.115], [0.151, 2.128, 12.729], [7.818, 2.276, 12.78], [9.244, 0.955, 15.985], [1.792, 2.91, 7.988], [9.182, 0.542, 6.339], [5.308, 5.517, 11.441], [7.872, 2.294, 9.715], [9.522, 5.233, 7.749], [6.481, 2.151, 10.521], [1.749, 2.064, 10.576], [10.381, 8.952, 9.085], [7.81, 1.194, 6.836], [5.103, 0.162, 6.872], [3.623, 8.076, 7.419], [0.017, 3.755, 9.662], [9.098, 1.765, 10.618], [5.194, 0.178, 8.48], [0.514, 9.245, 5.815], [6.644, 5.122, 7.423], [0.252, 3.848, 5.924], [9.777, 5.136, 6.162], [4.143, 0.461, 12.282], [2.187, 3.68, 12.581], [8.309, 4.967, 5.44], [8.81, 7.508, 19.002], [5.412, 8.48, 22.749], [5.413, 5.761, 22.565], [1.915, 7.015, 24.147], [1.914, 5.762, 22.565], [5.971, 8.32, 18.753], [8.963, 6.022, 20.472], [5.41, 1.76, 24.138], [0.289, 9.397, 17.276], [3.66, 0.467, 24.503], [3.845, 9.828, 20.892], [7.161, 9.598, 23.035], [0.162, 4.353, 23.052], [1.909, 3.235, 22.756], [3.57, 8.833, 19.157], [7.158, 2.907, 24.572], [8.908, 1.76, 24.141], [8.911, 3.238, 22.76], [0.239, 4.67, 20.898], [1.906, 6.3, 17.151], [3.777, 7.194, 20.345], [7.161, 8.162, 24.569], [1.905, 0.511, 22.552], [8.916, 5.766, 22.571], [8.908, 0.513, 22.552], [1.914, 8.482, 22.748], [8.934, 4.704, 19.038], [0.159, 2.907, 24.574], [5.41, 0.509, 22.551], [7.032, 9.814, 20.853], [3.661, 4.35, 23.045], [1.933, 0.998, 20.486], [1.716, 4.957, 18.746], [5.383, 5.896, 20.461], [3.663, 8.164, 24.567], [3.624, 3.589, 18.417], [7.23, 3.397, 19.055], [0.117, 3.395, 19.134], [7.139, 7.182, 20.76], [4.63, 0.054, 18.523], [5.412, 7.014, 24.148], [7.367, 6.135, 16.47], [3.668, 4.701, 20.75], [7.109, 1.879, 20.592], [7.158, 0.465, 24.508], [3.665, 5.718, 24.52], [3.519, 5.047, 16.939], [0.071, 9.914, 20.91], [0.196, 7.194, 20.649], [3.662, 9.598, 23.031], [7.1, 4.634, 20.876], [8.934, 2.175, 18.925], [7.162, 5.719, 24.525], [2.014, 2.456, 18.982], [8.912, 8.485, 22.757], [0.15, 1.947, 20.669], [8.874, 0.842, 20.444], [5.412, 3.234, 22.753], [0.17, 5.719, 24.528], [1.908, 1.76, 24.139], [8.508, 8.587, 16.153], [5.248, 0.987, 20.425], [0.076, 8.771, 19.244], [9.085, 3.521, 14.867], [0.163, 9.6, 23.033], [0.157, 0.465, 24.508], [8.914, 7.017, 24.153], [1.918, 6.053, 20.461], [7.161, 4.352, 23.05], [10.423, 6.412, 16.859], [3.659, 2.908, 24.569], [0.166, 8.163, 24.567], [5.397, 6.009, 16.864], [6.052, 0.889, 16.291], [0.128, 9.373, 14.631], [7.378, 8.541, 19.605], [4.785, 9.476, 12.71], [5.301, 2.59, 19.022], [8.722, 9.862, 19.069], [1.915, 9.98, 19.144], [4.959, 7.394, 15.008], [3.684, 8.192, 15.601], [9.259, 6.586, 14.509], [3.78, 9.938, 15.731], [5.586, 5.107, 18.65], [10.468, 3.358, 17.095], [1.814, 7.508, 18.779], [7.542, 3.287, 17.047], [8.834, 6.822, 16.09], [3.791, 2.231, 16.86], [9.041, 2.793, 16.273], [3.774, 7.676, 17.265], [4.578, 0.717, 16.82], [9.878, 7.922, 12.17], [0.423, 7.538, 14.044], [9.778, 9.81, 15.99], [3.637, 1.911, 20.948]]}, "structure_after_r2SCAN": {"cell_angstrom": [10.5, 10.5, 30.0], "elements": "Si O O Si O O O O O O O O O O Si O O O O Si O Si O Si O O O Si O O Si O Si Si O O O O O Si O O Si Si Si Si Si O O O O O O Si Si O O O Si Si Si Si O O O O O O Si Si O O O O O Hf O O Hf Hf O O O Hf Hf O Hf O Hf O O Hf O O O O O O O O O O Hf Hf O Hf O Hf Hf Hf O O Hf O O O O O O O O Hf O O O O O O Hf O O Hf O Hf Hf O Hf O Hf Hf Hf O O O Mg O O V O O O O O V O O O O O O V O V O V O Mg V O", "tags": "0110000011001011011111110101001001100110111010111110011011000011000001101222211212122212221112222212212111211111211122111211212112221111222121221111111111111111111111111", "positions_angstrom": [[5.218, 5.362, 8.191], [1.219, 6.033, 11.792], [8.086, 3.878, 9.474], [4.324, 3.213, 6.302], [1.137, 1.319, 6.118], [6.629, 0.207, 6.32], [0.399, 10.289, 8.272], [4.559, 6.758, 7.632], [2.522, 4.452, 10.062], [2.726, 0.995, 12.829], [2.836, 3.386, 5.66], [2.194, 7.564, 6.848], [0.83, 8.102, 10.134], [7.838, 1.337, 8.438], [1.568, 3.249, 9.53], [9.511, 6.103, 10.253], [4.456, 1.588, 6.431], [9.084, 9.226, 10.047], [5.937, 6.899, 12.022], [9.274, 1.535, 12.194], [5.412, 5.437, 9.803], [4.473, 9.778, 9.594], [3.908, 0.292, 10.698], [6.445, 2.584, 12.126], [0.028, 6.51, 5.7], [9.421, -0.061, 12.426], [10.154, 7.907, 7.853], [0.125, 6.961, 11.074], [5.563, 3.87, 5.426], [4.366, 4.037, 7.725], [1.72, 2.132, 12.212], [4.326, 9.26, 6.479], [7.028, 4.199, 6.128], [9.398, 4.799, 9.281], [0.404, 6.964, 15.597], [3.38, 8.829, 8.844], [7.637, 2.713, 6.336], [5.526, 8.77, 10.285], [5.248, 1.645, 12.691], [1.472, 2.885, 6.397], [3.827, 5.607, 11.955], [7.352, 9.004, 12.119], [5.846, 8.505, 11.85], [0.607, 7.782, 6.53], [2.428, 4.942, 11.616], [0.201, 0.11, 6.651], [8.866, 9.151, 11.676], [6.075, 4.178, 12.089], [0.191, 2.079, 12.753], [7.922, 2.248, 12.766], [7.238, 0.423, 16.638], [1.792, 2.91, 7.988], [9.182, 0.542, 6.339], [5.357, 5.495, 11.445], [7.92, 2.273, 9.727], [9.522, 5.233, 7.749], [6.557, 2.106, 10.566], [1.721, 2.015, 10.57], [10.381, 8.952, 9.085], [7.81, 1.194, 6.836], [5.103, 0.162, 6.872], [3.623, 8.076, 7.419], [0.091, 3.829, 9.692], [9.176, 1.733, 10.588], [5.194, 0.178, 8.48], [0.514, 9.245, 5.815], [6.644, 5.122, 7.423], [0.252, 3.848, 5.924], [9.777, 5.136, 6.162], [4.193, 0.473, 12.29], [2.209, 3.648, 12.562], [8.309, 4.967, 5.44], [6.93, 7.093, 19.434], [3.505, 8.07, 23.174], [3.506, 5.351, 22.989], [0.009, 6.605, 24.571], [0.008, 5.352, 22.989], [4.134, 7.975, 19.132], [7.056, 5.624, 20.902], [3.503, 1.35, 24.562], [-1.585, 8.824, 17.646], [1.754, 0.057, 24.927], [1.932, 9.443, 21.332], [5.254, 9.188, 23.46], [-1.744, 3.943, 23.477], [0.003, 2.825, 23.18], [1.662, 8.438, 19.605], [5.252, 2.497, 24.997], [7.002, 1.35, 24.565], [7.005, 2.828, 23.184], [-1.656, 4.26, 21.308], [0.08, 5.895, 17.578], [1.892, 6.792, 20.781], [5.254, 7.752, 24.993], [-0.001, 0.101, 22.976], [7.009, 5.356, 22.995], [7.002, 0.103, 22.976], [0.007, 8.072, 23.173], [7.019, 4.304, 19.469], [-1.747, 2.496, 24.998], [3.504, 0.099, 22.975], [5.164, 9.414, 21.269], [1.755, 3.94, 23.469], [-0.017, 0.582, 20.914], [-0.225, 4.537, 19.137], [3.514, 5.518, 20.864], [1.757, 7.753, 24.992], [1.655, 3.165, 18.918], [5.297, 3.016, 19.529], [-1.834, 2.978, 19.53], [5.235, 6.789, 21.17], [2.734, -0.332, 18.97], [3.506, 6.604, 24.572], [5.691, 5.546, 16.494], [1.771, 4.282, 21.046], [5.189, 1.472, 21.038], [5.252, 0.055, 24.932], [1.758, 5.308, 24.944], [1.705, 4.643, 17.449], [-1.826, 9.517, 21.332], [-1.697, 6.79, 21.092], [1.756, 9.188, 23.456], [5.201, 4.234, 21.336], [6.987, 1.755, 19.343], [5.256, 5.309, 24.95], [0.046, 2.018, 19.375], [7.006, 8.074, 23.182], [-1.789, 1.546, 21.086], [6.946, 0.422, 20.865], [3.506, 2.824, 23.178], [-1.737, 5.309, 24.952], [0.002, 1.35, 24.564], [6.673, 8.049, 16.472], [3.317, 0.609, 20.874], [-1.818, 8.34, 19.677], [6.932, 2.821, 15.277], [-1.743, 9.19, 23.458], [-1.75, 0.055, 24.933], [7.008, 6.607, 24.578], [0.008, 5.627, 20.871], [5.255, 3.942, 23.474], [8.611, 5.917, 17.16], [1.753, 2.498, 24.993], [-1.74, 7.753, 24.991], [3.772, 5.332, 17.142], [4.192, 0.555, 16.765], [-1.796, 9.149, 14.987], [5.511, 8.157, 20.014], [4.81, 9.485, 12.702], [3.367, 2.245, 19.499], [6.846, 9.455, 19.461], [-0.001, 9.569, 19.558], [3.221, 6.863, 15.624], [1.933, 7.757, 16.097], [7.732, 6.314, 14.683], [2.03, 9.504, 16.137], [3.914, 4.793, 19.068], [8.439, 2.918, 17.479], [-0.085, 7.069, 19.234], [5.517, 2.897, 17.516], [7.133, 6.341, 16.251], [1.891, 1.806, 17.319], [6.983, 2.28, 16.771], [1.836, 7.322, 17.756], [2.711, 0.324, 17.26], [9.748, 7.814, 12.224], [-1.168, 7.409, 14.409], [7.872, 9.347, 16.427], [1.683, 1.522, 21.348]]}, "run_times": ["melt and quench of 2 cells with the learned potential PET-MAD, 64 runs (169 atoms): 4,422 to 5,879 s each on 4 vCPUs (AMD EPYC).", "r²SCAN relaxation, 128 runs (169 atoms): 109 to 1,428 s each on 16 vCPUs (AMD EPYC, Intel Xeon).", "HSE06 single point, 4 runs (169 atoms): 686 to 1,022 s each on 16 vCPUs (AMD EPYC)."]}